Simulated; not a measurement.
{"material": "amorphous Al₆₀B₄₀ oxide", "nominal_atomic_percent": {"Al": 24.0, "B": 16.0, "O": 60.0}, "how_its_cells_were_made": "The learned potential PET-MAD-S 1.6 cooled 6 melts of about 100 atoms (starting temperature 3000 to 3700 K) at 83 to 100 K/ps, with its pressure corrected to DFT's, to 45% of their starting temperature, and then to 300 K in a few ps. VASP, in r²SCAN+rVV10 without spin, then relaxed each glass's atoms and volume at 0 K. Springs kept the hot anions from pairing. So fast a quench leaves more disorder than a real glass has, and the composition may really crystallise or unmix.", "cells": 6, "density": {"method": "The volume that VASP's r²SCAN+rVV10 gave after the learned potential's quench.", "known_error": "It was 4% from the measured density (root mean square) in 45 oxide glasses and dense films.", "g_per_cm3": 2.67}, "thermal_conductivity": {"method": "Calculated by the harmonic theory of Allen and Feldman, in r²SCAN+rVV10 without spin, by our plane-wave PAW DFT code. That relaxed each cell's atoms again at its volume, to 0.003 eV/Å, and found its force constants by perturbation theory, at 500 eV and Γ. They were interpolated to 4×4×4 wavevectors, with the long-ranged forces of the Born charges. A mode's diffusivity sums its couplings to the others by the heat flux, and we gave that sum's delta function a Gaussian's standard deviation of 1.7 meV, which is four spacings of the lower half of the modes. The modes have Bose–Einstein statistics, and the structure is frozen at every temperature. Anharmonicity, the long free paths of sound waves, any electrons' heat and a film's interfaces are left out.", "known_error": "It usually reads low, and it failed its check on films. For about 55 bulk oxide glasses at room temperature, it gave a median 0.8 of the measured value, and 0.65 to 1.1 for eight in ten. About a quarter of those were measured as diffusivities, which we multiplied by our own heat capacities. For 19 oxide and nitride films the median was 0.8 too, but that range was 0.5 to 1.6, and it predicted the changes between one laboratory's films no better than assuming none. In–Zn and In–Ga–Zn oxides read 0.45 to 0.75, and no oxide of Hf or Zr could be checked. Other temperatures are nearly unchecked, and the cold values can be much lower still, as Si₃N₄'s was at 100 K.", "numerical_tests": "In tests on three to fourteen oxide cells each, other k-points, a higher cutoff or HSE06 moved the value at 300 K by under 2%. Twice the atoms moved Al₂O₃'s by 2%, and SiO₂'s by −1 ± 8%. VASP's force constants, with our own sum, agreed within 3% in two cells.", "cautions": ["Some of these results are doubtful; see the notes after them."], "at_300_k_w_per_m_k": 1.04, "its_standard_error_over_the_cells": 0.03, "by_cell_at_300_k_w_per_m_k": {"1": 1.05, "2": 0.997, "3": 1.11, "4": 1.12, "5": 1.01, "6": 0.965}, "thermal_diffusivity_at_300_k_mm2_per_s": 0.475, "by_temperature_w_per_m_k": {"100 K": 0.441, "150 K": 0.661, "200 K": 0.827, "250 K": 0.95, "300 K": 1.04, "400 K": 1.16, "500 K": 1.24, "600 K": 1.29}, "notes_on_the_results": {"cautions": ["In cell 5, some interpolated modes away from Γ are imaginary, and are left out."]}}, "minimum_thermal_conductivity": {"method": "Cahill and Pohl's formula, for comparison, with the speeds of sound from Voigt's averages of VASP's r²SCAN+rVV10 elastic constants. For those a learned potential proposed how the ions follow a strain.", "known_error": "For about 75 oxides and nitrides, the value at 300 K was a median 1.0 times the measured one, and 0.7 to 1.6 for eight in ten. Such cells' Young's moduli average about a fifth under the measured ones, so the speeds are probably a tenth low.", "longitudinal_and_transverse_speeds_km_per_s": [6.98, 3.93], "at_300_k_w_per_m_k": 1.3, "at_high_temperature_w_per_m_k": 1.7}, "thermodynamics": {"method": "Our harmonic sums over the same r²SCAN+rVV10 modes of our DFT code, at constant volume.", "known_error": "They weren't checked against measurements. They leave out anharmonicity, expansion, the glass transition and the configurational entropy.", "heat_capacity_j_per_g_k": {"100 K": 0.255, "150 K": 0.427, "200 K": 0.581, "250 K": 0.711, "300 K": 0.82, "400 K": 0.981, "500 K": 1.09, "600 K": 1.16}, "vibrational_entropy_at_300_k_j_per_k_and_mole_of_atoms": 12.6, "zero_point_energy_mev_per_atom": 107.0}, "vibrations": {"method": "Our sums over the same harmonic r²SCAN+rVV10 modes and Allen–Feldman diffusivities of our DFT code, with the cells pooled. A participation ratio is 1 where all atoms share a mode's energy equally.", "known_error": "They weren't checked against measurements. In four cells of various glasses, VASP's wavenumbers agreed within about 5 cm⁻¹ (root mean square). So small a cell describes the lowest band poorly, and overstates a localised mode's participation ratio.", "columns": ["per cent of the modes", "their mean diffusivity in mm²/s", "per cent of the conductivity at 300 K", "their mean participation ratio at Γ", "per cent of the infrared intensity at Γ, by the Born charges of every cell"], "by_wavenumber_per_cm": {"0 to 100": [3.3, 0.972, 11.5, 0.31, 0.2], "100 to 200": [10.8, 0.642, 23.8, 0.41, 1.1], "200 to 300": [12.6, 0.552, 22.3, 0.44, 2.4], "300 to 400": [11.8, 0.487, 16.5, 0.44, 4.8], "400 to 500": [9.7, 0.414, 10.0, 0.41, 6.6], "500 to 600": [9.3, 0.333, 6.5, 0.38, 7.7], "600 to 700": [10.6, 0.244, 4.4, 0.34, 12.9], "700 to 800": [9.1, 0.24, 3.0, 0.31, 12.5], "800 to 900": [5.6, 0.196, 1.2, 0.18, 7.5], "900 to 1000": [4.1, 0.117, 0.4, 0.13, 4.6], "1000 to 1100": [2.9, 0.069, 0.1, 0.09, 3.7], "1100 to 1200": [1.7, 0.088, 0.1, 0.06, 5.2], "1200 to 1300": [2.8, 0.146, 0.1, 0.09, 9.1], "1300 to 1400": [1.4, 0.126, 0.0, 0.05, 5.5], "1400 to 1500": [2.6, 0.167, 0.1, 0.07, 10.7], "1500 to 1600": [1.4, 0.17, 0.0, 0.06, 4.9], "1600 to 1700": [0.1, 0.116, 0.0, 0.04, 0.7]}}, "dielectric_response": {"method": "Perturbation theory in r²SCAN+rVV10 by our DFT code, on a shifted 2×2×2 mesh, with the ions' part from the harmonic modes at Γ. One soft mode can dominate that part in a cell, so these are medians over every cell.", "known_error": "These weren't themselves checked against measurements. In 356 oxide cells both constants were a median 2% above those of a method in VASP, whose static constant erred by about 25% against measured oxides. That one was 1.6 to 1.8 times too high for five of nine films with much La or Zr, and only 0.4 to 0.6 of the four highest measured constants, those of Nb₂O₅, SrTa₂O₆, LaLuO₃ and a bismuth borate.", "electronic_dielectric_constant": 2.53, "static_dielectric_constant": 6.34, "mean_born_charges_e": {"Al": 2.77, "B": 2.19, "O": -1.69}}, "run_times": ["r²SCAN+rVV10 relaxation, perturbation theory with a field and Allen–Feldman sums in our DFT code, 6 runs (100 atoms): 325 to 365 s each on 16 vCPUs (AMD EPYC)."]}